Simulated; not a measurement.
{"material": "amorphous Ti₀.₉Sc₀.₁O₁.₉₅ on monolayer WSe₂", "family": "amorphous insulators on monolayer channels", "design": {"channel": "WSe2", "host": "Ti", "guest": "Sc", "share": 0.1, "nitrogen": 0}, "what": "one periodic stack of amorphous Ti₀.₉Sc₀.₁O₁.₉₅ and monolayer WSe₂, with two interfaces", "formula": "Sc4Ti38W12H8O86Se24", "method": "A stack is periodic, with one perfect trigonal prismatic sheet of 12 formula units between the two faces of a film of the insulator. The film was melted and quenched alone by the learned potential PET-MAD, with every mass set to 25 u, and four hydrogens on each face, which extra anions balance (two H₂O in an oxide). Restraints kept it within 21 Å, the anions apart, and each hydrogen on an anion near its face. That potential, with D3's dispersion, laid the sheet on the film and set the stack's height. Then r²SCAN+rVV10 relaxed its atoms for up to about eight steps at Γ, and r²SCAN at one other k-point lined up the sheet and the film's middle by the potentials at their atoms. The insulator's edges are medians over 6 cells of the glass alone, which PET-MAD quenched and r²SCAN relaxed. They are from PBE0 with 1/ε∞ of exact exchange, in one snapshot of PET-MAD's zero-point and 300 K vibrations. The sheet is cut from the 2H crystal, as r²SCAN+rVV10 relaxes that. Its edges are the free sheet's in HSE06, each moved as spin–orbit coupling moves r²SCAN's. The code is our DFT code, but for the crystal, the spin–orbit shifts and the glass's ε∞, which are VASP's.", "check_against_measurements": {"summary": "This method failed its check, against 20 barriers for holes by photoemission on MoS₂ and WS₂ of one or more layers. A change of insulator was 1.31 eV off (root mean square), where 0.5 was allowed and predicting no change gives 1.28. The values were 1.0 eV off, and the worst, one each of TiO₂ and ZnO, 2.5 eV. Three changes of channel on silica were 0.95 eV off, against 0.57. Six conduction edges by internal photoemission were from 0.4 eV too low to 1.4 eV too high. These figures are from before hydrogen was tethered to the anions in the melt. The channel's gap, which the barrier for electrons subtracts, is unchecked, as are the density, the permittivity and the bonds.", "properties": {}}, "caveats": ["The barriers rest on the dipoles of the film's faces, which the potential and the assumed amount of hydrogen set, and the standard errors leave that out. The potential feels no long-range field, and nothing keeps a film unpolarised. So a stack's barriers are for the film's middle, between faces whose own can differ by 2 eV. An insulator that is grown on a sheet may meet it quite differently, and its screening of the sheet's gap isn't included.", "A stack has a gap if r²SCAN gives it over 0.3 eV at its one k-point. The others are averaged in, and the mean is unsound if they are the majority.", "By our own rule, a cell is partly crystallised if its cations' strongest Bragg peak is over half a perfect crystal's. Glassy ones have 0.15 to 0.4 of it, and some lie between.", "The hybrid's gaps of these glasses can miss those of real films by about 2 eV either way. Silica's is 9.9 eV against a measured 8.9 (Afanas'ev and Stesmans, 2000).", "The quick quench leaves defects in some films, such as molecules of water, or silicon with under four anions."], "this_stack": {"electron_barrier_ev": -0.672, "hole_barrier_ev": 3.678, "r2scan_gap_at_one_k_point_ev": 0.671}, "mean_of_all_stacks": {"electron_barrier_ev": -0.298, "hole_barrier_ev": 3.301, "percent_with_a_gap": 100.0}, "partly_crystallised": false, "strongest_bragg_peak_of_the_cations": 0.202, "closest_pair_across_without_hydrogen": {"atoms": "Se–O", "angstrom": 2.94}, "hydrogens_on_no_anion": 0, "quench_ps": 14.7, "structure_from_learned_potential": {"lattice_angstrom": [[11.424, 0.0, 0.0], [-5.712, 9.894, 0.0], [0.0, 0.0, 23.293]], "sites_fractional": [["W", 0.1504, 0.6797, 0.0673], ["Se", 0.8187, 0.3476, 0.9952], ["Se", 0.8171, 0.3472, 0.138], ["W", 0.318, 0.0141, 0.0664], ["Se", 0.985, 0.6803, 0.9954], ["Se", 0.9834, 0.6803, 0.1384], ["W", 0.1509, 0.1797, 0.0668], ["Se", 0.8183, 0.8478, 0.9955], ["Se", 0.8191, 0.8486, 0.1386], ["W", 0.3174, 0.5139, 0.0672], ["Se", 0.9848, 0.1805, 0.9956], ["Se", 0.9847, 0.1805, 0.1382], ["W", 0.485, 0.8472, 0.067], ["Se", 0.1518, 0.5148, 0.9958], ["Se", 0.1505, 0.5133, 0.1387], ["W", 0.4835, 0.3462, 0.0661], ["Se", 0.1513, 0.0134, 0.995], ["Se", 0.1521, 0.014, 0.1382], ["W", 0.6515, 0.6829, 0.0674], ["Se", 0.3172, 0.3471, 0.9954], ["Se", 0.3177, 0.3464, 0.138], ["W", 0.8178, 0.0141, 0.0668], ["Se", 0.4847, 0.6803, 0.9965], ["Se", 0.484, 0.6808, 0.139], ["W", 0.6516, 0.1806, 0.0662], ["Se", 0.3171, 0.8456, 0.9962], ["Se", 0.3179, 0.8478, 0.1383], ["W", 0.8182, 0.514, 0.0667], ["Se", 0.485, 0.1804, 0.9945], ["Se", 0.485, 0.1808, 0.1375], ["W", 0.985, 0.8475, 0.0669], ["Se", 0.6514, 0.5167, 0.9965], ["Se", 0.6493, 0.5137, 0.1364], ["W", 0.9847, 0.3474, 0.0668], ["Se", 0.6508, 0.0129, 0.9949], ["Se", 0.6515, 0.0148, 0.138], ["Ti", 0.6853, 0.3667, 0.749], ["Ti", 0.2615, 0.2359, 0.542], ["O", 0.6949, 0.0501, 0.7125], ["O", 0.1123, 0.7506, 0.5374], ["O", 0.9306, 0.3326, 0.401], ["O", 0.5585, 0.2348, 0.3924], ["O", 0.3828, 0.6489, 0.4974], ["O", 0.3624, 0.2152, 0.8447], ["Ti", 0.6451, 0.5483, 0.8474], ["Ti", 0.6517, 0.4053, 0.3136], ["O", 0.6859, 0.8113, 0.4221], ["O", 0.6291, 0.0022, 0.5662], ["O", 0.9715, 0.2792, 0.5155], ["Ti", 0.1082, 0.6369, 0.598], ["O", 0.688, 0.069, 0.3586], ["O", 0.0054, 0.9723, 0.7935], ["O", 0.963, 0.44, 0.8607], ["Ti", 0.5455, 0.4543, 0.564], ["O", 0.2044, 0.2214, 0.4673], ["O", 0.374, 0.9875, 0.5414], ["O", 0.9033, 0.242, 0.76], ["O", 0.8562, 0.7683, 0.7228], ["O", 0.9416, 0.5031, 0.5546], ["O", 0.7409, 0.8742, 0.6413], ["O", 0.3661, 0.7439, 0.7659], ["O", 0.2054, 0.6262, 0.6702], ["O", 0.3636, 0.4738, 0.7583], ["O", 0.236, 0.1398, 0.3548], ["O", 0.4827, 0.2693, 0.2922], ["Ti", 0.9106, 0.6492, 0.7163], ["O", 0.4539, 0.7761, 0.5903], ["O", 0.3282, 0.0501, 0.4311], ["O", 0.7463, 0.5011, 0.6852], ["O", 0.5727, 0.6383, 0.565], ["Ti", 0.3668, 0.6096, 0.4259], ["O", 0.7352, 0.2803, 0.5698], ["O", 0.0895, 0.7135, 0.7429], ["Ti", 0.6205, 0.9396, 0.4129], ["O", 0.5951, 0.7199, 0.7399], ["Ti", 0.8283, 0.8465, 0.7869], ["O", 0.0507, 0.5742, 0.3302], ["Ti", 0.4589, 0.9596, 0.6026], ["O", 0.3412, 0.4137, 0.558], ["Ti", 0.0295, 0.3165, 0.8327], ["O", 0.0891, 0.1769, 0.579], ["O", 0.7193, 0.2633, 0.4701], ["Ti", 0.7814, 0.1636, 0.5362], ["O", 0.1778, 0.518, 0.572], ["O", 0.434, 0.7821, 0.3889], ["O", 0.3153, 0.9444, 0.7619], ["O", 0.2452, 0.1331, 0.7066], ["O", 0.8688, 0.1517, 0.6062], ["O", 0.181, 0.4732, 0.4191], ["Sc", 0.4554, 0.1101, 0.8043], ["Ti", 0.5133, 0.5489, 0.7146], ["O", 0.8666, 0.5275, 0.7789], ["O", 0.8569, 0.756, 0.4608], ["Ti", 0.3574, 0.8384, 0.8425], ["O", 0.4049, 0.5696, 0.6593], ["O", 0.6067, 0.4881, 0.7719], ["O", 0.5042, 0.9841, 0.4481], ["Ti", 0.0556, 0.588, 0.8049], ["O", 0.457, 0.2857, 0.5252], ["O", 0.742, 0.2915, 0.6884], ["O", 0.5457, 0.9768, 0.803], ["Ti", 0.1545, 0.0493, 0.4217], ["Ti", 0.7477, 0.1141, 0.8031], ["O", 0.0769, 0.8711, 0.3971], ["Ti", 0.8391, 0.1943, 0.6864], ["Ti", 0.3731, 0.5963, 0.576], ["O", 0.7672, 0.3418, 0.3244], ["O", 0.7607, 0.0446, 0.4653], ["O", 0.9272, 0.5607, 0.4493], ["O", 0.7184, 0.4838, 0.5773], ["O", 0.4893, 0.3869, 0.641], ["Ti", 0.6471, 0.8332, 0.5801], ["O", 0.5018, 0.2464, 0.7349], ["Ti", 0.2817, 0.8114, 0.713], ["Ti", 0.2366, 0.5026, 0.7077], ["O", 0.109, 0.9504, 0.4993], ["O", 0.674, 0.238, 0.8036], ["O", 0.823, 0.9218, 0.5413], ["O", 0.8673, 0.1721, 0.862], ["O", 0.1668, 0.3678, 0.8809], ["O", 0.0269, 0.9172, 0.6124], ["O", 0.1349, 0.2508, 0.7879], ["O", 0.7253, 0.5051, 0.2499], ["Ti", 0.6682, 0.6141, 0.4268], ["O", 0.3838, 0.99, 0.8751], ["O", 0.7008, 0.4371, 0.8807], ["O", 0.9696, 0.6206, 0.6438], ["O", 0.2397, 0.8441, 0.6296], ["O", 0.4843, 0.5509, 0.4162], ["Ti", 0.9366, 0.0062, 0.6154], ["Ti", 0.0468, 0.527, 0.4039], ["O", 0.4616, 0.8865, 0.6814], ["Ti", 0.7379, 0.2387, 0.3862], ["Ti", 0.5567, 0.8679, 0.7433], ["O", 0.0156, 0.9976, 0.2701], ["O", 0.7771, 0.726, 0.8455], ["O", 0.6967, 0.5503, 0.3628], ["Ti", 0.0588, 0.3291, 0.596], ["O", 0.2765, 0.1181, 0.5947], ["O", 0.1254, 0.4845, 0.7761], ["O", 0.4857, 0.1117, 0.6386], ["Sc", 0.4951, 0.151, 0.482], ["Ti", 0.7921, 0.4409, 0.5096], ["O", 0.1576, 0.3538, 0.6652], ["O", 0.9827, 0.0556, 0.4215], ["O", 0.1714, 0.7139, 0.8522], ["Ti", 0.8197, 0.4299, 0.6293], ["Ti", 0.0331, 0.7678, 0.4623], ["O", 0.6632, 0.4964, 0.4802], ["Ti", 0.404, 0.2038, 0.6646], ["Ti", 0.0948, 0.1098, 0.7419], ["Sc", 0.3155, 0.3675, 0.8363], ["O", 0.3587, 0.9616, 0.3355], ["Ti", 0.1818, 0.9319, 0.5736], ["Ti", 0.3973, 0.1402, 0.3481], ["O", 0.7391, 0.9413, 0.7932], ["O", 0.9616, 0.0813, 0.6892], ["O", 0.4367, 0.7659, 0.8867], ["Sc", 0.0484, 0.264, 0.4428], ["Ti", 0.3376, 0.8835, 0.4048], ["O", 0.1797, 0.7236, 0.4262], ["O", 0.4873, 0.5184, 0.8724], ["O", 0.9597, 0.381, 0.6428], ["Ti", 0.8452, 0.9181, 0.4632], ["H", 0.948, 0.9589, 0.2996], ["H", 0.0896, 0.6682, 0.32], ["H", 0.0985, 0.0514, 0.2913], ["H", 0.8121, 0.5863, 0.2506], ["H", 0.446, 0.6893, 0.8759], ["H", 0.867, 0.4065, 0.8661], ["H", 0.3174, 0.1501, 0.8751], ["H", 0.6367, 0.3544, 0.8994]]}, "structure_after_r2scan": {"lattice_angstrom": [[11.424, 0.0, 0.0], [-5.712, 9.894, 0.0], [0.0, 0.0, 23.293]], "sites_fractional": [["W", 0.0878, 0.6194, 0.0731], ["Se", 0.753, 0.2858, 0.0025], ["Se", 0.7532, 0.2864, 0.1462], ["W", 0.2532, 0.9524, 0.0733], ["Se", 0.9197, 0.619, 0.0018], ["Se", 0.9229, 0.6208, 0.1441], ["W", 0.0865, 0.1191, 0.0738], ["Se", 0.7518, 0.7854, 0.0017], ["Se", 0.7532, 0.7863, 0.1453], ["W", 0.2526, 0.4518, 0.0742], ["Se", 0.9201, 0.1199, 0.0021], ["Se", 0.9197, 0.1187, 0.1457], ["W", 0.4199, 0.7863, 0.0737], ["Se", 0.0864, 0.4516, 0.0021], ["Se", 0.0864, 0.453, 0.1456], ["W", 0.4183, 0.2847, 0.075], ["Se", 0.0865, 0.9528, 0.0014], ["Se", 0.087, 0.9525, 0.145], ["W", 0.5857, 0.6191, 0.0743], ["Se", 0.2539, 0.286, 0.0025], ["Se", 0.2517, 0.2851, 0.1463], ["W", 0.7531, 0.9528, 0.0737], ["Se", 0.4189, 0.6182, 0.0027], ["Se", 0.419, 0.6194, 0.1458], ["W", 0.5864, 0.1199, 0.0744], ["Se", 0.254, 0.7863, 0.0014], ["Se", 0.2528, 0.7858, 0.1453], ["W", 0.7533, 0.4527, 0.0744], ["Se", 0.4202, 0.1207, 0.0024], ["Se", 0.4186, 0.1177, 0.1461], ["W", 0.9199, 0.7865, 0.0732], ["Se", 0.5846, 0.4512, 0.0039], ["Se", 0.5855, 0.4518, 0.1461], ["W", 0.9198, 0.286, 0.0741], ["Se", 0.5872, 0.9546, 0.0025], ["Se", 0.5867, 0.9528, 0.1456], ["Ti", 0.7017, 0.3891, 0.7475], ["Ti", 0.2816, 0.2482, 0.5401], ["O", 0.7044, 0.067, 0.7069], ["O", 0.1271, 0.7609, 0.5345], ["O", 0.9505, 0.3479, 0.3992], ["O", 0.577, 0.241, 0.3945], ["O", 0.3969, 0.6659, 0.4969], ["O", 0.3819, 0.2379, 0.8423], ["Ti", 0.6681, 0.5808, 0.8453], ["Ti", 0.6891, 0.4488, 0.3054], ["O", 0.7062, 0.8269, 0.4195], ["O", 0.6476, 0.0151, 0.5624], ["O", 0.9927, 0.292, 0.5139], ["Ti", 0.1262, 0.6491, 0.5972], ["O", 0.7076, 0.0896, 0.3564], ["O", 0.0351, 0.0054, 0.7895], ["O", 0.9757, 0.4598, 0.8587], ["Ti", 0.5647, 0.4633, 0.5577], ["O", 0.2204, 0.2334, 0.4667], ["O", 0.3907, 0.9943, 0.5389], ["O", 0.918, 0.2547, 0.7588], ["O", 0.8722, 0.7899, 0.7218], ["O", 0.9637, 0.5167, 0.5532], ["O", 0.76, 0.8852, 0.6374], ["O", 0.3779, 0.7781, 0.7686], ["O", 0.2226, 0.6389, 0.6698], ["O", 0.3783, 0.5065, 0.762], ["O", 0.2641, 0.1631, 0.3549], ["O", 0.5173, 0.3045, 0.2938], ["Ti", 0.9261, 0.6697, 0.7152], ["O", 0.4788, 0.7872, 0.5902], ["O", 0.3462, 0.0599, 0.4294], ["O", 0.7625, 0.5217, 0.6831], ["O", 0.5921, 0.6499, 0.5607], ["Ti", 0.3854, 0.6275, 0.4252], ["O", 0.7555, 0.2938, 0.5682], ["O", 0.107, 0.7369, 0.743], ["Ti", 0.6412, 0.9557, 0.4093], ["O", 0.6047, 0.7468, 0.7392], ["Ti", 0.8578, 0.8814, 0.7846], ["O", 0.0712, 0.5863, 0.3271], ["Ti", 0.4781, 0.9685, 0.6], ["O", 0.3622, 0.4282, 0.5534], ["Ti", 0.0466, 0.3385, 0.8329], ["O", 0.1097, 0.1906, 0.5794], ["O", 0.743, 0.2783, 0.4684], ["Ti", 0.8011, 0.1771, 0.5338], ["O", 0.1981, 0.5292, 0.5725], ["O", 0.4539, 0.7964, 0.3858], ["O", 0.3392, 0.9931, 0.7408], ["O", 0.2616, 0.1695, 0.7003], ["O", 0.8867, 0.1645, 0.6038], ["O", 0.2005, 0.4902, 0.4173], ["Sc", 0.4683, 0.1275, 0.8007], ["Ti", 0.5283, 0.5761, 0.719], ["O", 0.8813, 0.5525, 0.778], ["O", 0.8755, 0.77, 0.4584], ["Ti", 0.3785, 0.8476, 0.8471], ["O", 0.4187, 0.5714, 0.6578], ["O", 0.6225, 0.5126, 0.7703], ["O", 0.5219, 0.9937, 0.4453], ["Ti", 0.0712, 0.6088, 0.8049], ["O", 0.4729, 0.2957, 0.5186], ["O", 0.7639, 0.3143, 0.6888], ["O", 0.5626, 0.0012, 0.8024], ["Ti", 0.177, 0.065, 0.4185], ["Ti", 0.7659, 0.1371, 0.8041], ["O", 0.0965, 0.8878, 0.3934], ["Ti", 0.8546, 0.2083, 0.6845], ["Ti", 0.3935, 0.6064, 0.5751], ["O", 0.7888, 0.3702, 0.3228], ["O", 0.7798, 0.0581, 0.4625], ["O", 0.9481, 0.575, 0.4468], ["O", 0.7405, 0.4977, 0.5749], ["O", 0.506, 0.3818, 0.6298], ["Ti", 0.6673, 0.8442, 0.5761], ["O", 0.5207, 0.2717, 0.7316], ["Ti", 0.2944, 0.8356, 0.7109], ["Ti", 0.2461, 0.5125, 0.7075], ["O", 0.1269, 0.9619, 0.4962], ["O", 0.6901, 0.2599, 0.8012], ["O", 0.8469, 0.9396, 0.5385], ["O", 0.8839, 0.1951, 0.8624], ["O", 0.1828, 0.3908, 0.8809], ["O", 0.047, 0.9312, 0.6105], ["O", 0.1571, 0.2823, 0.7867], ["O", 0.7731, 0.5775, 0.2519], ["Ti", 0.6874, 0.631, 0.4275], ["O", 0.3858, 0.0004, 0.8673], ["O", 0.7239, 0.473, 0.8802], ["O", 0.9885, 0.6333, 0.6438], ["O", 0.2526, 0.8505, 0.6259], ["O", 0.5037, 0.5683, 0.4191], ["Ti", 0.9557, 0.0194, 0.6135], ["Ti", 0.0675, 0.5447, 0.4009], ["O", 0.4718, 0.8933, 0.6786], ["Ti", 0.7588, 0.2603, 0.3829], ["Ti", 0.5716, 0.8951, 0.7423], ["O", 0.9447, 0.8605, 0.2777], ["O", 0.8007, 0.7595, 0.8417], ["O", 0.7165, 0.567, 0.3638], ["Ti", 0.0755, 0.34, 0.5948], ["O", 0.2959, 0.127, 0.5904], ["O", 0.1355, 0.5033, 0.7741], ["O", 0.5063, 0.1204, 0.6355], ["Sc", 0.514, 0.1594, 0.4798], ["Ti", 0.814, 0.454, 0.5082], ["O", 0.167, 0.3598, 0.6669], ["O", 0.0031, 0.0711, 0.4189], ["O", 0.1923, 0.7253, 0.8532], ["Ti", 0.8378, 0.4473, 0.6286], ["Ti", 0.0534, 0.783, 0.4591], ["O", 0.6833, 0.5091, 0.4791], ["Ti", 0.4218, 0.2114, 0.6623], ["Ti", 0.1153, 0.1448, 0.7377], ["Sc", 0.3343, 0.3912, 0.8386], ["O", 0.3901, 0.9888, 0.3322], ["Ti", 0.1993, 0.9417, 0.5698], ["Ti", 0.4263, 0.1659, 0.3458], ["O", 0.7595, 0.9686, 0.7897], ["O", 0.9705, 0.0937, 0.6876], ["O", 0.4697, 0.7896, 0.8911], ["Sc", 0.0684, 0.2808, 0.4398], ["Ti", 0.3586, 0.9002, 0.3996], ["O", 0.199, 0.7413, 0.4233], ["O", 0.5101, 0.5487, 0.8701], ["O", 0.9753, 0.3924, 0.6406], ["Ti", 0.8666, 0.9343, 0.4601], ["H", 0.9003, 0.9108, 0.267], ["H", 0.0584, 0.6552, 0.3091], ["H", 0.0308, 0.9344, 0.2907], ["H", 0.833, 0.6743, 0.2598], ["H", 0.4752, 0.7078, 0.8869], ["H", 0.8808, 0.427, 0.8672], ["H", 0.3402, 0.1744, 0.8739], ["H", 0.6696, 0.411, 0.9103]]}, "definitions": "The barrier for holes is the channel's valence edge less the insulator's, and that for electrons is the insulator's conduction edge less the channel's. By our own rule, the glass's valence edge passes over one filled level for every 20 anions, which in oxides usually puts it 0.2 to 0.7 eV under the highest, and with nitrogen can put it further. Its conduction edge passes over up to as many empty levels that are spread over fewer than ten atoms.", "run_times": ["r²SCAN and HSE06 on the channel in our DFT code, 2 runs (3 to 12 atoms): 24 to 45 s each on 16 vCPUs (AMD EPYC, Intel Xeon).", "melt, quench and vibrations of the glass with PET-MAD, 6 runs (106 atoms): 1,578 to 1,669 s each on 4 vCPUs (AMD EPYC).", "r²SCAN relaxation of the glass in our DFT code, 6 runs (106 atoms): 140 to 824 s each on 16 vCPUs (AMD EPYC, Intel Xeon).", "levels of the glass in our DFT code, once with HSE06 and twice with dielectric-dependent PBE0, 6 runs (106 atoms): 296 to 1,146 s each on 16 vCPUs (AMD EPYC, Intel Xeon).", "melt and quench of the film with PET-MAD, 16 runs (136 atoms): 1,655 to 2,268 s each on 4 vCPUs (AMD EPYC).", "relaxation of the sheet on the film with PET-MAD and D3, 16 runs (172 atoms): 374 to 688 s each on 4 vCPUs (AMD EPYC, Intel Xeon).", "r²SCAN+rVV10 relaxation of the stack in our DFT code, 16 runs (172 atoms): 77 to 213 s each on 16 vCPUs (AMD EPYC, Intel Xeon)."]}